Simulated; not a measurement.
{"material": "amorphous SiO₂/largely crystalline HfO₂ with an oxide layer of 50% Be and 50% P", "family": "dipole layers between amorphous silica and largely crystalline hafnia", "design": {"dopant": "Be", "codopant": "P", "share": 50}, "added_cations_1e14_per_cm2": {"Be": 3.63, "P": 3.63}, "method": "Learned potentials made this structure. NEP89 quenched the two films, and PET-MAD relaxed them, and then, with every mass set to 25 u, melted the middle of the stack at 5000 K, held it at 3200 K for 4.5 ps, cooled it to 1400 K in 9 ps and then to 100 K, and relaxed it. r²SCAN at 500 eV (PAW, Γ point, dipole correction) then relaxed it for up to 12 steps, towards 0.12 eV/Å. Atoms tagged 0 stayed where the potentials put them, and those tagged 2 moved as one body. The undoped stacks' and crystalline oxides' values were calculated beforehand in the DFT code, with the same PAW files. A threshold shift is the vacuum step of a blank, which is the same stack with a layer of HfO₂, less this stack's. In trials with P alone, no chain of bonds joined the silica to the hafnia in 3 of 16 cells. The shift of such a cell is that of two separate faces with the oxide between them, and not of a bonded gate stack.", "check_against_measurements": "This method missed its check: for six elements, differences between mean shifts were 0.32 V off, where 0.25 was allowed and predicting no change gives 0.44. That supports a large change's direction, and not its size. The other quantities are unchecked. No measured shift was compared for Be. No measured shift was compared for P.", "limits": "There is no silicon channel, gate metal or fixed charge, and the layer was put at the interface by hand. The potentials have no explicit long-range electrostatics. PET-MAD's energies favour large dipoles more than r²SCAN's do, so it probably exaggerates differences between layers. The slab's free faces can set its gap. The melt's height is fixed by an assumed volume for each oxide, which the added thickness mostly repeats.", "note": "This is one small glass. Its step scatters from glass to glass by 0.6 to 1.2 V, depending on the layer, so only the mean of many is a prediction. A state's shares are as the DFT code divides it among the atoms, and another division would give other shares.", "zero_of_the_shifts": "The blank only adds HfO₂ to HfO₂, which should shift nothing, yet its vacuum step lies 0.26 ± 0.05 V from that of the stack with no layer, for an unknown cause. So the zero of these shifts is unsure by about that much, and those from the blank were mostly more negative than the measured ones. This layer's mean shift is negative from the blank and positive from the stack with no layer, so the calculation doesn't show which way it moves a threshold.", "threshold_shift_of_all_cells_V": {"mean": -0.254, "standard_error": 0.106, "cells": 126, "mean_from_the_stack_with_no_layer": 0.026}, "r2SCAN": {"vacuum_step_hafnia_less_silica_eV": -1.093, "slab_gap_eV": 4.527, "highest_filled_state_shares": {"O": 0.95, "Si": 0.0, "Hf": 0.05, "P": 0.0, "Be": 0.0}, "lowest_empty_state_shares": {"O": 0.39, "Si": 0.0, "Hf": 0.61, "P": 0.0, "Be": 0.0}, "threshold_shift_V": -0.552, "largest_force_left_eV_per_angstrom": 0.75, "dopants": {"Be": {"effective_coordination_number": 2.94, "oxygen_bond_angstrom": 1.54, "share_of_its_oxygens_on_Si": 0.0, "share_of_its_oxygens_on_Hf": 0.5}, "P": {"effective_coordination_number": 3.94, "oxygen_bond_angstrom": 1.533, "share_of_its_oxygens_on_Si": 0.13, "share_of_its_oxygens_on_Hf": 0.4}}, "Si_O_Si_bridges": 47, "oxygens_on_one_Si": 2, "O_O_bonds": 0}, "structure_from_the_learned_potentials": {"cell_angstrom": [10.5, 10.5, 29.0], "elements": "O Si Si O O Si Si O O Si O O Si O O O O O Si O O O O O O O O O Si O O Si O O O Si Si O O O Si O O O Si O O Si O O Si Si Si O Si O O O O Si O O Si Si Si O Si Si O O O O O O Hf O Hf Hf O O O O Hf Hf O Hf O O O O O O Hf Hf O O Hf Hf O O Hf O O Hf Hf O O O O Hf Hf O O Hf O O Hf O O O O O Hf O O Hf O Hf O Hf O O O O Hf O O O Hf O O O O Hf P P O P O Be O O O O Be Be O O O O Be O O P O O", "tags": "0111010000010110100011110101010100000000111101111010001110010101110110011122112221212211122212112211221222211112112111221212121112222212112211211111111111111111111111", "positions_angstrom": [[0.079, 10.281, 7.689], [7.37, 3.096, 12.51], [6.97, 5.595, 10.909], [1.198, 3.617, 9.825], [1.404, 2.57, 7.485], [5.8, 3.775, 8.802], [5.028, 10.358, 7.053], [2.867, 2.865, 5.375], [10.083, 4.404, 7.708], [9.795, 4.608, 6.097], [2.537, 8.238, 8.457], [5.888, 2.653, 11.99], [1.362, 2.436, 5.863], [8.986, 8.422, 11.657], [4.576, 0.538, 11.047], [9.0, 10.304, 5.53], [7.671, 6.873, 10.175], [5.268, 10.115, 8.632], [1.043, 3.939, 8.285], [8.203, 4.44, 5.746], [8.67, 9.124, 9.124], [5.743, 6.322, 11.713], [0.654, 2.292, 11.935], [0.651, 8.959, 10.169], [4.459, 1.349, 6.749], [10.486, 10.376, 12.28], [0.972, 0.906, 5.473], [4.396, 8.439, 10.668], [0.024, 10.211, 6.051], [1.345, 4.814, 12.117], [4.045, 9.175, 6.52], [4.669, 2.163, 11.031], [6.815, 3.069, 7.529], [0.403, 8.743, 5.53], [2.076, 5.134, 7.89], [9.358, 0.05, 8.741], [3.682, 5.298, 8.112], [0.218, 3.483, 5.336], [10.279, 6.094, 5.647], [7.656, 1.917, 5.41], [4.517, 7.366, 11.897], [0.857, 7.622, 12.414], [7.697, 4.634, 12.037], [3.225, 2.862, 11.412], [0.621, 7.326, 6.27], [4.614, 5.028, 9.393], [10.232, 9.231, 15.377], [5.213, 9.782, 10.236], [6.712, 9.416, 10.765], [2.228, 7.192, 6.059], [0.032, 8.858, 11.702], [4.264, 2.882, 6.221], [7.805, 0.562, 6.275], [8.265, 0.832, 7.82], [9.929, 1.285, 11.628], [5.146, 2.479, 9.512], [6.943, 4.505, 9.688], [6.435, 10.212, 6.271], [4.238, 3.925, 7.478], [1.62, 6.362, 11.673], [4.31, 6.599, 7.358], [1.256, 6.491, 10.089], [3.308, 7.849, 7.068], [1.666, 3.39, 11.357], [1.129, 7.803, 9.131], [9.712, 0.961, 10.031], [7.058, 3.302, 5.958], [7.966, 8.446, 10.415], [3.194, 6.477, 11.892], [5.545, 3.432, 5.341], [0.199, 7.421, 7.855], [8.546, 2.023, 12.134], [1.769, 7.202, 18.985], [8.032, 3.699, 16.355], [4.266, 3.72, 22.138], [0.384, 3.723, 23.612], [5.424, 8.888, 19.514], [3.16, 7.024, 17.266], [5.682, 5.475, 21.655], [3.152, 5.47, 21.85], [2.826, 0.219, 23.66], [7.445, 4.921, 19.12], [6.93, 1.97, 23.238], [0.697, 5.599, 19.58], [8.403, 5.471, 21.85], [6.931, 8.969, 23.238], [1.968, 3.89, 19.533], [4.046, 8.877, 18.035], [8.311, 0.017, 16.46], [8.075, 7.219, 23.662], [5.635, 3.723, 23.61], [5.679, 1.973, 21.653], [3.402, 3.661, 18.082], [1.681, 8.968, 23.24], [9.792, 0.35, 19.954], [9.892, 3.674, 19.974], [1.681, 5.469, 23.24], [4.268, 7.221, 22.139], [9.394, 6.006, 14.947], [2.34, 5.061, 17.006], [1.681, 1.97, 23.238], [0.385, 0.223, 23.611], [4.47, 7.208, 20.125], [9.518, 3.72, 22.138], [9.517, 7.222, 22.138], [0.384, 7.225, 23.614], [0.43, 1.974, 21.654], [0.475, 3.535, 15.726], [6.787, 7.519, 18.964], [0.512, 5.393, 16.061], [5.735, 5.688, 19.527], [3.153, 8.969, 21.85], [1.478, 7.294, 16.123], [8.69, 3.786, 18.251], [8.076, 0.219, 23.661], [9.93, 1.99, 17.793], [8.508, 0.389, 18.372], [4.758, 3.686, 19.836], [2.826, 7.217, 23.663], [3.152, 1.972, 21.849], [10.139, 5.297, 17.858], [8.402, 8.971, 21.85], [2.986, 0.183, 18.174], [2.827, 3.72, 23.664], [6.756, 10.404, 19.197], [9.516, 0.221, 22.137], [4.366, 0.21, 19.989], [5.703, 1.78, 19.508], [4.477, 1.809, 17.96], [4.266, 0.221, 22.137], [5.634, 0.225, 23.611], [0.432, 5.475, 21.656], [8.403, 1.972, 21.848], [5.634, 7.224, 23.614], [0.428, 8.898, 19.385], [0.431, 8.974, 21.654], [2.047, 2.007, 17.864], [9.145, 8.878, 18.385], [6.931, 5.469, 23.24], [5.681, 8.974, 21.655], [7.503, 2.211, 18.784], [9.948, 7.153, 20.085], [8.077, 3.719, 23.662], [0.749, 2.035, 19.471], [9.245, 10.392, 15.212], [4.42, 8.661, 14.83], [1.751, 0.187, 19.725], [6.823, 3.92, 15.433], [7.608, 7.658, 14.28], [7.135, 9.125, 14.411], [4.466, 5.55, 18.016], [1.357, 9.52, 17.541], [8.252, 10.151, 14.083], [4.509, 8.178, 13.307], [8.065, 7.756, 18.074], [0.995, 8.794, 16.159], [4.385, 7.35, 15.68], [7.209, 3.131, 14.142], [7.972, 7.035, 16.709], [6.922, 5.462, 15.027], [10.403, 2.231, 16.156], [10.004, 1.206, 15.103], [5.5, 3.613, 16.002], [8.023, 6.6, 15.256], [5.754, 9.401, 15.01], [3.222, 9.499, 15.169]]}, "structure_after_r2SCAN": {"cell_angstrom": [10.5, 10.5, 29.0], "elements": "O Si Si O O Si Si O O Si O O Si O O O O O Si O O O O O O O O O Si O O Si O O O Si Si O O O Si O O O Si O O Si O O Si Si Si O Si O O O O Si O O Si Si Si O Si Si O O O O O O Hf O Hf Hf O O O O Hf Hf O Hf O O O O O O Hf Hf O O Hf Hf O O Hf O O Hf Hf O O O O Hf Hf O O Hf O O Hf O O O O O Hf O O Hf O Hf O Hf O O O O Hf O O O Hf O O O O Hf P P O P O Be O O O O Be Be O O O O Be O O P O O", "tags": "0111010000010110100011110101010100000000111101111010001110010101110110011122112221212211122212112211221222211112112111221212121112222212112211211111111111111111111111", "positions_angstrom": [[0.079, 10.281, 7.689], [7.493, 2.998, 12.455], [7.056, 5.554, 10.913], [1.25, 3.64, 9.825], [1.404, 2.57, 7.485], [5.818, 3.781, 8.801], [5.028, 10.358, 7.053], [2.867, 2.865, 5.375], [10.083, 4.404, 7.708], [9.795, 4.608, 6.097], [2.537, 8.238, 8.457], [5.969, 2.603, 12.028], [1.362, 2.436, 5.863], [8.964, 8.523, 11.693], [4.625, 0.522, 11.057], [9.0, 10.304, 5.53], [7.789, 6.845, 10.234], [5.268, 10.115, 8.632], [1.043, 3.939, 8.285], [8.203, 4.44, 5.746], [8.668, 9.132, 9.127], [5.795, 6.258, 11.676], [0.706, 2.365, 11.924], [0.582, 8.877, 10.147], [4.459, 1.349, 6.749], [10.671, 10.427, 12.112], [0.972, 0.906, 5.473], [4.419, 8.417, 10.681], [0.024, 10.211, 6.051], [1.534, 4.84, 12.125], [4.045, 9.175, 6.52], [4.743, 2.143, 11.049], [6.815, 3.069, 7.529], [0.403, 8.743, 5.53], [2.076, 5.134, 7.89], [9.358, 0.05, 8.741], [3.682, 5.298, 8.112], [0.218, 3.483, 5.336], [10.279, 6.094, 5.647], [7.656, 1.917, 5.41], [4.662, 7.39, 11.932], [0.848, 7.613, 12.392], [7.767, 4.558, 12.03], [3.306, 2.856, 11.407], [0.621, 7.326, 6.27], [4.624, 5.021, 9.388], [11.294, 8.227, 15.366], [5.227, 9.762, 10.228], [6.716, 9.37, 10.741], [2.228, 7.192, 6.059], [0.044, 8.867, 11.712], [4.264, 2.882, 6.221], [7.805, 0.562, 6.275], [8.265, 0.832, 7.82], [10.06, 1.307, 11.518], [5.214, 2.477, 9.536], [6.978, 4.516, 9.663], [6.435, 10.212, 6.271], [4.238, 3.925, 7.478], [1.746, 6.412, 11.728], [4.31, 6.599, 7.358], [1.489, 6.5, 10.117], [3.308, 7.849, 7.068], [1.762, 3.419, 11.344], [1.153, 7.763, 9.134], [9.834, 1.014, 9.93], [7.058, 3.302, 5.958], [7.995, 8.44, 10.417], [3.266, 6.649, 12.17], [5.545, 3.432, 5.341], [0.199, 7.421, 7.855], [8.618, 1.937, 11.963], [3.062, 6.35, 18.777], [8.872, 2.7, 16.248], [5.662, 2.918, 21.998], [1.78, 2.921, 23.473], [6.667, 8.12, 19.389], [4.338, 6.245, 17.116], [7.077, 4.673, 21.515], [4.548, 4.668, 21.71], [4.222, -0.583, 23.521], [8.712, 4.181, 18.757], [8.325, 1.167, 23.099], [1.978, 4.729, 19.422], [9.799, 4.669, 21.711], [8.326, 8.167, 23.099], [3.29, 3.068, 19.297], [5.278, 8.078, 17.918], [9.546, -0.735, 16.413], [9.471, 6.417, 23.522], [7.031, 2.921, 23.47], [7.074, 1.171, 21.513], [4.772, 2.869, 17.77], [3.077, 8.166, 23.1], [11.182, -0.447, 19.845], [11.193, 2.902, 19.789], [3.076, 4.667, 23.101], [5.663, 6.419, 22.0], [10.377, 5.056, 14.963], [3.608, 4.236, 16.711], [3.076, 1.168, 23.099], [1.78, -0.579, 23.472], [5.77, 6.415, 20.002], [10.913, 2.918, 21.999], [10.912, 6.42, 21.999], [1.78, 6.423, 23.475], [1.826, 1.172, 21.515], [1.543, 2.679, 15.554], [8.089, 6.74, 18.953], [1.724, 4.53, 15.87], [7.018, 4.904, 19.379], [4.549, 8.167, 21.711], [2.638, 6.434, 15.913], [9.952, 2.949, 18.038], [9.472, -0.583, 23.521], [11.233, 1.156, 17.66], [9.818, -0.403, 18.333], [6.103, 2.893, 19.614], [4.221, 6.415, 23.523], [4.548, 1.17, 21.71], [11.411, 4.462, 17.678], [9.798, 8.169, 21.71], [4.251, -0.611, 17.618], [4.222, 2.917, 23.524], [8.008, 9.595, 18.924], [10.912, -0.581, 21.997], [5.759, -0.58, 19.944], [6.982, 0.957, 19.362], [5.758, 0.937, 17.796], [5.661, -0.581, 21.998], [7.03, -0.578, 23.471], [1.827, 4.673, 21.516], [9.798, 1.169, 21.709], [7.03, 6.422, 23.474], [1.783, 8.112, 19.261], [1.826, 8.172, 21.515], [3.317, 1.262, 17.487], [10.461, 8.114, 18.364], [8.327, 4.667, 23.1], [7.077, 8.171, 21.516], [8.868, 1.42, 18.833], [11.308, 6.34, 19.942], [9.472, 2.917, 23.523], [2.148, 1.238, 19.263], [10.489, 9.507, 15.215], [5.496, 8.343, 14.776], [3.133, -0.57, 19.357], [7.646, 3.295, 15.56], [8.7, 6.824, 14.27], [8.333, 8.328, 14.228], [5.654, 4.88, 17.913], [2.565, 8.612, 17.344], [9.521, 9.307, 14.055], [4.974, 8.255, 13.283], [9.375, 7.001, 18.124], [2.013, 7.81, 16.14], [5.335, 6.954, 15.417], [7.59, 2.835, 14.071], [9.293, 6.482, 16.688], [7.856, 4.863, 15.471], [11.763, 1.318, 16.09], [11.428, 0.192, 15.09], [6.327, 2.998, 16.199], [9.138, 5.857, 15.332], [6.945, 8.786, 14.672], [4.666, 9.394, 15.533]]}, "run_times": ["melt and quench of 2 cells with the learned potential PET-MAD, 64 runs (166 atoms): 2,256 to 5,092 s each on 4 vCPUs (AMD EPYC, Intel Xeon).", "r²SCAN relaxation, 126 runs (166 atoms): 120 to 810 s each on 16 vCPUs (AMD EPYC, Intel Xeon).", "HSE06 single point, 4 runs (166 atoms): 592 to 668 s each on 16 vCPUs (AMD EPYC, Intel Xeon)."]}